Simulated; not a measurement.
{"formula": "CsTbCdSe3", "space_group": "Cmcm", "property": "relaxed structure and ground state", "method": {"name": "BEEF-vdW", "program": "VASP 6.6.1", "in_general": "The crystal is relaxed with density functional theory in VASP, a plane-wave PAW code, using BEEF-vdW, a nonlocal van der Waals functional that was trained on molecules, solids and surfaces, with spin. DFT starts from a learned potential's guess (PET-MAD or PET-OMat) where that lies near the starting structure, and from the starting structure too where the guess goes far. A few collinear magnetic orders are tried wherever a moment survives, and the relaxation keeps the starting symmetry unless such an order lowers it. All this is at 0 K, for perfectly ordered crystals, without zero-point energy, spin–orbit coupling or a Hubbard U. VASP gives the energies, forces and stresses, and our own optimiser moves the atoms and the cell, with the stress corrected for the finite cutoff.", "caveats": ["Holding 4f in the core can leave false steps in formation energy against La and Lu, which keep it in the valence. We haven't measured them in BEEF-vdW. A frozen 4f shell overstates the lanthanides' contraction. In our r²SCAN tests against measured cells, insulators' volumes were typically 2% too large with Pr or Nd and 1 to 2% too small with Dy to Tm, against 0.5% too large with Y, La or Lu.", "Our PAW files hold the 4f electrons of Tb in the core, as those of a trivalent ion, so its 4f moments and levels are left out unless a method treats that shell by name."]}, "notes": ["Tb is calculated as trivalent, with its 4f electrons held in the core, so their moment and levels are left out.", "Holding 4f in the core can leave false steps in formation energy against La and Lu, which keep it in the valence. We haven't measured them in BEEF-vdW. A frozen 4f shell overstates the lanthanides' contraction. In our r²SCAN tests against measured cells, insulators' volumes were typically 2% too large with Pr or Nd and 1 to 2% too small with Dy to Tm, against 0.5% too large with Y, La or Lu."], "structure": {"cell": {"a": 4.341, "b": 16.438, "c": 11.293}, "sites": [["Cs", "4c", 0, 0.2567, 0.25], ["Tb", "4a", 0, 0, 0], ["Cd", "4c", 0, 0.5405, 0.25], ["Se", "4c", 0, 0.9405, 0.25], ["Se", "8f", 0, 0.3827, 0.5451]], "relaxed_in": "BEEF-vdW", "starting_structure": "a measured one from the Crystallography Open Database", "before_relaxation": {"space_group": "Cmcm", "cell": {"a": 4.261, "b": 15.832, "c": 11.11}, "sites": [["Cs", "4c", 0, 0.2574, 0.25], ["Tb", "4a", 0, 0, 0], ["Cd", "4c", 0, 0.5416, 0.25], ["Se", "4c", 0, 0.9402, 0.25], ["Se", "8f", 0, 0.3793, 0.546]]}}, "values": {"volume_Å3_per_atom": 33.57, "density_g_per_cm3": 5.29, "formation_energy_eV_per_atom": -1.391, "band_gap_eV": 2.11, "least_direct_gap_eV": 2.11, "magnetic_order_without_4f_moments": "none"}, "measured": ["Measured at 153 K: a = 4.261 Å, b = 15.832 Å and c = 11.110 Å (Mitchell et al., Inorganic Chemistry, 2003; COD 4313793). The relaxed volume is 7.5% larger. In the measured cell, the relaxed fractional coordinates put every atom within 0.06 Å of its measured place."], "notes_on_the_results": {"notes": ["Relaxed CsTbCdSe₃: space group Cmcm, 12 atoms in the primitive cell, 33.57 Å³ per atom, 5.29 g/cm³", "Neighbours: Cs has 8 Se (2 at 3.72, 4 at 3.91 and 2 at 3.92 Å). Tb has 6 Se (4 at 2.95 and 2 at 2.99 Å) [TbSe₆ octahedron, angles 85 to 95°]. Cd has 4 Se (2 at 2.64 and 2 at 2.72 Å) [CdSe₄ tetrahedron, angles 106 to 123°]. Se1 has 2 Cd at 2.72 Å, 2 Tb at 2.99 Å and 2 Cs at 3.72 Å. Se2 has 1 Cd at 2.64 Å, 2 Tb at 2.95 Å and 3 Cs (2 at 3.91 and 1 at 3.92 Å). The shortest Tb–Cd distance is 3.62 Å.", "Formation energy: −1.391 eV per atom, from bcc Cs (space group Im-3m), hcp Tb (space group P6_3/mmc), hcp Cd (space group P6_3/mmc) and trigonal Se (space group P3_121).", "Magnetism: no moments survive from a start with parallel spins. Tb's 4f moment is left out, since its 4f electrons are held in the core.", "Band gap (BEEF-vdW): 2.11 eV, direct, at Γ."]}, "run_times": {"this_calculation": ["VASP, BEEF-vdW single point, 2 runs (12 atoms): 1.8 min (20 k-points, spin-polarised, light settings) and 2.0 min (81 k-points) on 16 vCPUs (AMD EPYC).", "The learned potential PET-OMat, finite-difference Hessian to precondition DFT's relaxation (12 atoms): 7 s on 4 vCPUs (AMD EPYC).", "VASP, BEEF-vdW relaxation (12 atoms, 20 k-points, 3 steps): 2.7 min on 16 vCPUs (AMD EPYC).", "VASP, BEEF-vdW single point with band energies (12 atoms, 24 k-points, bands at 53 k-points): 2.3 min on 16 vCPUs (AMD EPYC).", "Together these used 2.3 vCPU-hours."]}}